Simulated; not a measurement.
{"formula": "TiFeNiIr", "space_group": "Pmmm", "property": "magnetic ground state among collinear orders", "method": {"name": "r²SCAN", "program": "dft", "known_error": "On metals of V to Ni other than oxides and halides in our tests, it told rightly whether a magnet has a net moment or is an antiferromagnet in 82 of 96, made strong magnets' net moments 14% too large on average, and gave moments to 13 of 22 that have no magnetic order. Its competing phases and elements may have used any of our builds. Put on one zero, their energies agreed within 0.13 meV per atom in nine of ten, but about one magnetic run in fifty ended in another state."}, "notes": ["The moments are spins alone, and a site's is that within a sphere whose radius is about 0.4 of its atom's shortest bond.", "The values with spin–orbit coupling rest on a further run, with no atom moved and the spins started along c. All the others leave it out.", "Moments that are too large can reverse the polarisation's sign, as they do in iron.", "r²SCAN puts the magnetic metals Cr, Fe and Co too low in energy beside many of their compounds, so one that has been made can seem unstable, most of all where that element is among its competing phases.", "In our tests r²SCAN made most magnetic metals' net moments too large, a few by over half. A weak moment can be several times too large, and even a large one may not be real."], "caution": "Some of these results are doubtful; see the notes after them.", "structure": {"cell": {"a": 3.624, "b": 3.73, "c": 3.829}, "sites": [["Ti", "1a", 0, 0, 0], ["Fe", "1g", 0, 0.5, 0.5], ["Ni", "1d", 0.5, 0, 0.5], ["Ir", "1f", 0.5, 0.5, 0]], "relaxed_in": "r²SCAN", "starting_structure": "a calculated one from the Alexandria database"}, "values": {"magnetic_order": "ferromagnetic", "kind_of_order_is_decided_in_this_method": true, "net_moment_μB_per_formula_unit": 2.67, "magnetisation_T": 0.6, "site_moments_μB": {"Ti": -0.44, "Fe": 2.78, "Ni": 0.35, "Ir": 0.26}, "spin_polarisation_at_fermi_level_percent": -60, "with_spin_orbit": {"sizes_of_spin_moments_μB": {"Ti": 0.43, "Fe": 2.76, "Ni": 0.34, "Ir": 0.25}, "net_spin_moment_μB_per_formula_unit": 2.65}, "without_it_on_the_same_k_points": {"sizes_of_spin_moments_μB": {"Ti": 0.44, "Fe": 2.78, "Ni": 0.35, "Ir": 0.25}, "net_spin_moment_μB_per_formula_unit": 2.66}, "list_of_orders": [{"order": "parallel spins", "energy_meV_per_magnetic_atom": 0}, {"order": "spins opposed in none of the Fe–Fe pairs at 3.63 Å, none at 3.73 Å and half at 3.83 Å", "energy_meV_per_magnetic_atom": 47}, {"order": "spins opposed in none of the Fe–Fe pairs at 3.63 Å, none at 3.73 Å and all at 3.83 Å", "energy_meV_per_magnetic_atom": 92}, {"order": "spins opposed in none of the Fe–Fe pairs at 3.63 Å, all at 3.73 Å and all at 3.83 Å", "energy_meV_per_magnetic_atom": 100}, {"order": "spins opposed in all of the Fe–Fe pairs at 3.63 Å, none at 3.73 Å and none at 3.83 Å", "energy_meV_per_magnetic_atom": 153}]}, "ground_state": {"method": "r²SCAN", "program": "dft", "energy_above_hull_meV_per_atom": 55}, "notes_on_the_results": {"notes": ["By their coarse meshes of k-points, the list's energies can be several meV off.", "The polarisation is averaged over about 0.1 eV, and is negative since it favours the minority spin.", "The opposed moments on Ti are too small to count in the order's name, and over 0.5 μB they would make it ferrimagnetic.", "This is the lowest state found from 11 collinear starts. The list's distances and energies, per Fe, are from rougher runs with fewer k-points, on the structure relaxed from parallel spins. With the two compared states relaxed and with the full k-points, the best other state of short period (spins opposed in none of the pairs at 3.63 Å, none at 3.73 Å and all at 3.83 Å) lies 91 meV per Fe higher. An order that turns over less often, as with two layers up and two down, or unevenly, as with one spin in four, lies closer to parallel spins, at +44 meV per Fe with the full k-points, but isn't counted as the best other state. The list leaves out further states, from +159 up."]}}